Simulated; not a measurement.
{"formula": "ScZr2Ir4Zn", "space_group": "R-3m", "property": "relaxed structure and formation energy", "method": {"name": "r²SCAN", "program": "our DFT code", "known_error": "On alloys and other crystals with few anions or none in our tests, it missed measured formation enthalpies by 0.05 eV per atom and volumes by 1.5% on average. Its competing phases and elements may have used any of our builds. Put on one zero, their energies agreed within 0.13 meV per atom in nine of ten, but about one magnetic run in fifty ended in another state."}, "notes": ["A learned potential took the relaxation's first steps, and DFT finished it. No distortion of lower symmetry was looked for, except any that an order of spins or orbitals brings, so the crystal may be unstable against one.", "The values with spin–orbit coupling rest on a further run, with no atom moved and the spins started along c. All the others leave it out. In our tests on six compounds, our DFT code and VASP differed by 0.01 eV per atom on average in the coupling's effect on the formation energy.", "The hull is built from a list of measured and predicted phases of these elements, in the same method. Most of those were relaxed by a learned potential and then loosely by DFT, which in a few left the potential's cell as it was.", "In our tests the cohesive energies of 22 transition metals missed by 0.4 eV per atom on average, and a compound carries its elements' errors in proportion.", "The states at the Fermi level are averaged over about 0.1 eV.", "A label such as Ir1 counts that element's sites, in the structure's order.", "Our list of phases has no other structure of this formula, so none was compared."], "caution": "Some of these results are doubtful; see the notes after them.", "values": {"formation_energy_eV_per_atom": -0.859, "energy_above_hull_meV_per_atom": 49, "cohesive_energy_eV_per_atom": 6.53, "band_gap_eV": 0.0, "states_at_fermi_level_per_eV_per_atom": 0.44, "unenhanced_sommerfeld_coefficient_mJ_per_K2_per_mol_of_atoms": 1.04, "density_g_per_cm3": 13.33, "volume_Å3_per_atom": 16.54, "magnetic_order": "ferromagnetic", "kind_of_order_is_decided_in_this_method": true, "net_moment_μB_per_formula_unit": 0.9, "formation_energy_with_spin_orbit_eV_per_atom": -0.839, "band_gap_with_spin_orbit_eV": 0.0, "states_at_fermi_level_with_spin_orbit_per_eV_per_atom": 0.54, "dimensions_of_bonding": 3, "is_polar": false, "nearest_neighbours_Å": {"Zr–Ir": 2.73, "Sc–Ir": 2.74, "Ir–Zn": 2.79}, "neighbours": {"Sc": "8 Ir (2 at 2.74 and 6 at 2.77 Å) and 6 Zr at 3.27 Å", "Zr": "8 Ir (4 at 2.73, 3 at 2.82 and 1 at 2.86 Å), 3 Zn at 3.15 Å and 3 Sc at 3.27 Å", "Ir1": "4 Zr at 2.73 Å, 1 Sc at 2.74 Å, 3 Zn at 2.79 Å and 6 Ir (3 at 3.20 and 3 at 3.26 Å)", "Ir2": "3 Sc at 2.77 Å, 1 Zn at 2.81 Å, 4 Zr (3 at 2.82 and 1 at 2.86 Å) and 6 Ir (3 at 3.18 and 3 at 3.20 Å)", "Zn": "8 Ir (6 at 2.79 and 2 at 2.81 Å) and 6 Zr at 3.15 Å"}, "lowest_mixture_of_other_formulas": [{"formula": "ZrIr2", "space_group": "I4_1/amd", "share_of_atoms": 0.375, "formation_energy_eV_per_atom": -0.863, "structure_is_from": "Alexandria"}, {"formula": "ZrIrZn", "space_group": "Cmcm", "share_of_atoms": 0.375, "formation_energy_eV_per_atom": -0.81, "structure_is_from": "Alexandria"}, {"formula": "ScIr", "space_group": "Pm-3m", "share_of_atoms": 0.25, "formation_energy_eV_per_atom": -1.122, "structure_is_from": "the Materials Project"}], "energy_above_that_mixture_meV_per_atom": 49}, "structure": {"cell": {"a": 4.536, "c": 22.272}, "sites": [["Sc", "3a", 0, 0, 0], ["Zr", "6c", 0, 0, 0.2456], ["Ir", "6c", 0, 0, 0.123], ["Ir", "6c", 0, 0, 0.3739], ["Zn", "3b", 0, 0, 0.5]], "relaxed_in": "r²SCAN", "before_relaxation": {"source": "a calculated one from the Alexandria database", "space_group": "R-3m", "cell": {"a": 4.57, "c": 22.412}, "sites": [["Sc", "3a", 0, 0, 0], ["Zr", "6c", 0, 0, 0.2456], ["Ir", "6c", 0, 0, 0.1226], ["Ir", "6c", 0, 0, 0.3736], ["Zn", "3b", 0, 0, 0.5]]}}, "notes_on_the_results": {"notes": ["The formation energy is relative to hcp Sc (ferromagnetic in r²SCAN, unlike the real metal; the moments lower that metal by about 40 meV per Sc atom), ω-Zr (lower in r²SCAN than its usual form), fcc Ir and hcp Zn.", "DFT often gives a metal weak moments that the real one lacks, so this one's may not be real."]}, "run_times": {"relaxation_and_ground_state": ["The learned potential PET-MAD, first guess at the structure, which DFT may not use (8 atoms): 15 s on 4 vCPUs (AMD EPYC).", "Our DFT code, r²SCAN single point, 9 runs: from 9 s (8 atoms, 256 k-points, light settings) to 58 s (16 atoms, 128 k-points, spin-polarised, light settings) on 4 vCPUs (AMD EPYC), summing to 4.3 min.", "Our DFT code, r²SCAN single point (8 atoms, 864 k-points, spin-polarised): 15 s on 16 vCPUs (AMD EPYC).", "Our DFT code, r²SCAN relaxation, 2 runs (8 atoms, 256 k-points, spin-polarised, 5 steps): 10 to 12 s each on 16 vCPUs (AMD EPYC).", "Our DFT code, r²SCAN single point with band energies (8 atoms, 864 k-points, bands at 180 k-points, spin-polarised): 18 s on 16 vCPUs (AMD EPYC).", "Our DFT code, r²SCAN single point with density of states (8 atoms, 196 k-points, 1,568-point k-mesh for the density of states, spin-polarised): 13 s on 16 vCPUs (AMD EPYC).", "Our DFT code, r²SCAN+SOC single point with density of states (8 atoms, 196 k-points, 1,568-point k-mesh for the density of states): 30 s on 16 vCPUs (AMD EPYC).", "Together these used 44 vCPU-minutes."]}}